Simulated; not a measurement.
{"material": "amorphous SiO₂/largely crystalline HfO₂ with an oxide layer of Eu", "family": "dipole layers between amorphous silica and largely crystalline hafnia", "design": {"dopant": "Eu", "codopant": null, "share": 50}, "added_cations_1e14_per_cm2": {"Eu": 7.26}, "method": "Learned potentials made this structure. NEP89 quenched the two films, and PET-MAD relaxed them, and then, with every mass set to 25 u, melted the middle of the stack at 5000 K, held it at 3200 K for 4.5 ps, cooled it to 1400 K in 9 ps and then to 100 K, and relaxed it. r²SCAN in VASP at 420 eV (PAW, Γ point, dipole correction) then relaxed it for up to 12 steps, towards 0.12 eV/Å. Atoms tagged 0 stayed where the potentials put them, and those tagged 2 moved as one body. A threshold shift is the vacuum step of a blank, which is the same stack with a layer of HfO₂, less this stack's. The learned potential is poor for open 4f shells, so it melted Y in place of Eu, and only the DFT relaxation tells the two apart. There Eu is trivalent, with its 4f electrons held in the core, so their levels are left out of the gap. Our DFT code has no PAW file of Eu, Gd or Yb with 4f in the core, so VASP calculated these cells. The undoped ones are our DFT code's.", "check_against_measurements": "This method missed its check: for six elements, differences between mean shifts were 0.32 V off, where 0.25 was allowed and predicting no change gives 0.44. That supports a large change's direction, and not its size. The other quantities are unchecked. No measured shift was compared for Eu.", "limits": "There is no silicon channel, gate metal or fixed charge, and the layer was put at the interface by hand. The potentials have no explicit long-range electrostatics. PET-MAD's energies favour large dipoles more than r²SCAN's do, so it probably exaggerates differences between layers. The slab's free faces can set its gap. The melt's height is fixed by an assumed volume for each oxide, which the added thickness mostly repeats.", "note": "This is one small glass. Its step scatters from glass to glass by 0.6 to 1.2 V, depending on the layer, so only the mean of many is a prediction. A state's shares are of its weight inside VASP's PAW spheres, and another division would give other shares.", "zero_of_the_shifts": "The blank only adds HfO₂ to HfO₂, which should shift nothing, yet its vacuum step lies 0.26 ± 0.05 V from that of the stack with no layer, for an unknown cause. So the zero of these shifts is unsure by about that much, and those from the blank were mostly more negative than the measured ones.", "threshold_shift_of_all_cells_V": {"mean": -0.406, "standard_error": 0.071, "cells": 128, "mean_from_the_stack_with_no_layer": -0.141}, "r2SCAN": {"vacuum_step_hafnia_less_silica_eV": -1.793, "slab_gap_eV": 3.814, "highest_filled_state_shares": {"O": 0.94, "Si": 0.0, "Hf": 0.05, "Eu": 0.01}, "lowest_empty_state_shares": {"O": 0.21, "Si": 0.0, "Hf": 0.77, "Eu": 0.02}, "threshold_shift_V": 0.702, "largest_force_left_eV_per_angstrom": 0.144, "dopants": {"Eu": {"effective_coordination_number": 5.86, "oxygen_bond_angstrom": 2.345, "share_of_its_oxygens_on_Si": 0.4, "share_of_its_oxygens_on_Hf": 0.63}}, "Si_O_Si_bridges": 42, "oxygens_on_one_Si": 12, "O_O_bonds": 0}, "structure_from_the_learned_potentials": {"cell_angstrom": [10.5, 10.5, 30.0], "elements": "O O O Si O O Si Si O O O O O O Si O O Si Si O O O Si O O Si Si Si Si O O O Si Si O O O O O O O O O Si O Si O O O O O O Si Si Si O Si O Si O Si O O Si O Si Si O O O O O O O Hf Hf O O O Hf O O O Hf O Hf Hf O O O O Hf O Hf O O Hf O Hf O Hf O O Hf O Hf O O O O O O Hf O O O O Hf Hf Hf O O O O O Hf O Hf O O O Hf Hf Hf O O Hf O Hf O O O O O O O O Eu O O Eu O O Eu Eu Eu O Eu O Eu O Eu O O", "tags": "01010100010011000111100111110000001010000111001100110011100000001111001121211112211112222111111121111222212212222111221122211112121121122122112111111111111111111111", "positions_angstrom": [[1.491, 1.993, 9.046], [2.238, 3.994, 10.565], [9.067, 2.102, 5.54], [6.274, 9.387, 10.95], [9.126, 8.83, 7.698], [5.029, 4.36, 13.67], [10.117, 4.784, 8.422], [3.852, 3.66, 6.709], [1.049, 8.034, 7.765], [5.065, 8.515, 10.359], [8.272, 7.332, 5.698], [5.706, 0.946, 8.267], [7.201, 2.047, 10.104], [0.19, 10.217, 9.131], [5.2, 6.271, 7.324], [8.322, 10.027, 5.503], [3.523, 3.583, 8.27], [0.441, 1.094, 9.922], [4.173, 0.976, 11.711], [1.219, 0.218, 13.883], [1.093, 8.662, 12.244], [2.605, 4.09, 5.797], [10.39, 8.672, 8.701], [0.961, 0.69, 11.4], [1.075, 6.095, 11.74], [8.35, 2.233, 11.269], [7.563, 7.891, 13.403], [0.848, 4.563, 11.197], [1.323, 4.971, 6.172], [8.034, 4.657, 5.894], [4.728, 7.453, 6.318], [4.507, 6.543, 8.771], [7.152, 0.854, 9.018], [3.943, 8.838, 6.614], [2.585, 7.669, 10.293], [4.949, 4.838, 6.62], [10.217, 4.732, 10.005], [9.481, 3.463, 7.718], [6.614, 1.457, 5.822], [8.233, 0.871, 7.8], [0.058, 4.29, 5.432], [7.275, 9.92, 9.787], [6.182, 2.199, 17.854], [3.914, 7.902, 9.427], [1.112, 4.947, 7.8], [1.286, 8.006, 6.152], [0.264, 3.731, 12.409], [3.753, 1.801, 10.357], [4.82, 10.1, 6.187], [6.773, 6.34, 7.585], [7.929, 3.528, 12.153], [10.411, 7.788, 10.054], [9.26, 3.594, 6.101], [5.319, 1.043, 6.677], [2.797, 2.858, 9.545], [4.28, 2.719, 15.583], [1.668, 10.166, 12.424], [9.29, 6.03, 7.783], [9.034, 8.709, 6.074], [0.013, 8.662, 5.424], [8.076, 6.075, 6.701], [2.578, 8.879, 5.764], [1.52, 6.485, 5.675], [8.101, 0.973, 6.177], [7.103, 8.432, 11.958], [3.879, 4.122, 14.776], [1.176, 7.544, 11.067], [9.656, 1.991, 10.32], [3.565, 8.89, 8.193], [4.25, 2.17, 6.281], [5.641, 0.238, 11.606], [8.234, 1.113, 12.475], [6.883, 5.451, 23.87], [7.818, 3.817, 20.785], [4.171, 5.688, 23.969], [2.426, 9.75, 17.378], [3.157, 8.79, 19.06], [0.083, 8.409, 19.822], [8.259, 6.396, 19.275], [4.287, 1.786, 24.009], [8.195, 0.337, 24.011], [0.966, 0.457, 17.882], [5.383, 3.656, 20.367], [9.361, 4.508, 19.727], [5.297, 6.686, 19.567], [6.952, 7.379, 23.183], [1.389, 3.644, 22.4], [5.249, 7.401, 24.402], [10.468, 3.568, 23.989], [8.12, 1.4, 21.61], [2.929, 5.686, 18.528], [7.28, 9.374, 15.83], [3.718, 0.805, 18.349], [1.717, 7.208, 19.116], [5.819, 0.505, 20.463], [2.276, 3.999, 14.586], [9.545, 9.159, 23.804], [0.046, 2.999, 19.524], [4.066, 5.191, 20.177], [8.692, 4.229, 17.87], [3.971, 10.274, 20.133], [8.011, 8.137, 24.576], [8.298, 6.261, 22.038], [9.161, 5.188, 23.563], [5.678, 2.035, 22.576], [1.798, 2.349, 19.102], [2.701, 2.195, 22.927], [4.881, 5.475, 22.154], [0.19, 5.888, 18.527], [2.317, 5.101, 23.406], [2.966, 0.077, 24.168], [8.47, 9.092, 22.094], [6.373, 3.957, 22.421], [6.424, 0.751, 15.307], [3.284, 9.52, 21.874], [2.47, 3.719, 20.534], [10.244, 6.848, 24.049], [4.16, 9.015, 23.639], [4.936, 1.199, 16.648], [8.891, 7.78, 20.588], [4.618, 3.736, 24.484], [5.479, 0.096, 24.129], [8.006, 3.375, 23.468], [8.822, 0.208, 16.215], [7.724, 8.909, 19.531], [6.908, 2.105, 19.822], [5.894, 9.199, 17.297], [9.372, 1.88, 23.346], [8.556, 8.982, 14.104], [0.193, 0.431, 23.956], [2.381, 6.625, 20.963], [6.572, 7.571, 18.418], [6.815, 0.195, 22.503], [9.076, 6.168, 17.171], [1.91, 3.133, 17.261], [2.864, 7.429, 23.865], [1.674, 0.299, 22.436], [4.032, 5.411, 15.767], [1.28, 6.906, 22.657], [5.785, 8.85, 22.236], [0.349, 1.908, 21.949], [0.021, 5.207, 21.824], [0.822, 8.875, 22.772], [2.276, 0.82, 20.478], [10.215, 5.554, 15.698], [10.025, 2.396, 15.048], [3.24, 0.202, 15.871], [9.429, 10.051, 18.278], [6.336, 8.01, 14.53], [7.43, 3.756, 15.019], [8.246, 2.414, 16.67], [7.984, 6.339, 13.554], [8.433, 1.384, 18.746], [9.552, 0.462, 14.033], [9.335, 4.399, 13.84], [1.788, 1.995, 15.283], [4.274, 1.926, 12.972], [6.307, 2.462, 13.505], [8.576, 8.225, 17.079], [6.205, 5.743, 14.979], [3.219, 10.194, 12.04], [1.864, 5.274, 16.585], [6.981, 6.242, 16.934], [1.608, 7.919, 17.153]]}, "structure_after_r2SCAN": {"cell_angstrom": [10.5, 10.5, 30.0], "elements": "O O O Si O O Si Si O O O O O O Si O O Si Si O O O Si O O Si Si Si Si O O O Si Si O O O O O O O O O Si O Si O O O O O O Si Si Si O Si O Si O Si O O Si O Si Si O O O O O O O Hf Hf O O O Hf O O O Hf O Hf Hf O O O O Hf O Hf O O Hf O Hf O Hf O O Hf O Hf O O O O O O Hf O O O O Hf Hf Hf O O O O O Hf O Hf O O O Hf Hf Hf O O Hf O Hf O O O O O O O O Eu O O Eu O O Eu Eu Eu O Eu O Eu O Eu O O", "tags": "01010100010011000111100111110000001010000111001100110011100000001111001121211112211112222111111121111222212212222111221122211112121121122122112111111111111111111111", "positions_angstrom": [[1.491, 1.993, 9.046], [2.294, 4.076, 10.499], [9.067, 2.102, 5.54], [6.248, 9.457, 10.942], [9.126, 8.83, 7.698], [5.232, 4.728, 13.388], [10.117, 4.784, 8.422], [3.852, 3.66, 6.709], [1.049, 8.034, 7.765], [5.054, 8.545, 10.374], [8.272, 7.332, 5.698], [5.706, 0.946, 8.267], [7.19, 2.116, 10.032], [0.212, 10.219, 9.1], [5.2, 6.271, 7.324], [8.322, 10.027, 5.503], [3.523, 3.583, 8.27], [0.421, 1.09, 9.905], [4.165, 1.05, 11.701], [1.437, 0.268, 13.854], [1.177, 8.625, 12.269], [2.605, 4.09, 5.797], [10.39, 8.672, 8.701], [0.801, 0.629, 11.442], [0.988, 6.061, 11.788], [8.362, 2.42, 11.144], [7.778, 8.207, 13.362], [0.894, 4.531, 11.155], [1.323, 4.971, 6.172], [8.034, 4.657, 5.894], [4.728, 7.453, 6.318], [4.507, 6.543, 8.771], [7.152, 0.854, 9.018], [3.943, 8.838, 6.614], [2.594, 7.584, 10.306], [4.949, 4.838, 6.62], [10.238, 4.726, 10.003], [9.481, 3.463, 7.718], [6.614, 1.457, 5.822], [8.233, 0.871, 7.8], [0.058, 4.29, 5.432], [7.277, 9.943, 9.788], [6.452, 2.664, 17.778], [3.915, 7.898, 9.435], [1.112, 4.947, 7.8], [1.286, 8.006, 6.152], [0.411, 3.574, 12.325], [3.777, 1.883, 10.357], [4.82, 10.1, 6.187], [6.773, 6.34, 7.585], [8.052, 3.796, 11.929], [10.427, 7.808, 10.075], [9.26, 3.594, 6.101], [5.319, 1.043, 6.677], [2.799, 2.879, 9.524], [4.638, 3.188, 15.34], [1.708, 10.15, 12.385], [9.29, 6.03, 7.783], [9.034, 8.709, 6.074], [0.013, 8.662, 5.424], [8.076, 6.075, 6.701], [2.578, 8.879, 5.764], [1.52, 6.485, 5.675], [8.101, 0.973, 6.177], [7.146, 8.584, 11.943], [4.11, 4.567, 14.525], [1.184, 7.511, 11.086], [9.651, 2.018, 10.226], [3.565, 8.89, 8.193], [4.25, 2.17, 6.281], [5.63, 0.327, 11.585], [8.187, 1.384, 12.413], [7.236, 5.839, 23.727], [8.187, 4.18, 20.638], [4.524, 6.076, 23.827], [2.804, 10.129, 17.264], [3.492, 9.165, 18.949], [0.456, 8.703, 19.736], [8.668, 6.744, 19.162], [4.641, 2.174, 23.866], [8.548, 0.725, 23.869], [1.356, 0.812, 17.825], [5.732, 4.048, 20.272], [9.732, 4.867, 19.587], [5.645, 7.031, 19.461], [7.306, 7.767, 23.04], [1.742, 4.032, 22.258], [5.602, 7.789, 24.26], [10.822, 3.957, 23.846], [8.47, 1.785, 21.484], [3.286, 6.056, 18.404], [7.528, 9.747, 15.752], [4.078, 1.172, 18.242], [2.088, 7.578, 18.969], [6.158, 0.889, 20.344], [2.52, 4.402, 14.358], [9.898, 9.547, 23.662], [0.429, 3.371, 19.322], [4.396, 5.56, 20.07], [9.059, 4.602, 17.748], [4.323, 10.636, 20.013], [8.364, 8.525, 24.433], [8.651, 6.65, 21.896], [9.514, 5.576, 23.42], [6.031, 2.423, 22.433], [2.165, 2.677, 18.941], [3.055, 2.583, 22.784], [5.234, 5.864, 22.012], [0.564, 6.25, 18.347], [2.67, 5.489, 23.264], [3.319, 0.466, 24.026], [8.823, 9.48, 21.951], [6.726, 4.345, 22.278], [6.648, 1.115, 15.295], [3.637, 9.914, 21.746], [2.815, 4.078, 20.388], [10.597, 7.236, 23.906], [4.514, 9.403, 23.496], [5.194, 1.738, 16.559], [9.247, 8.14, 20.48], [4.971, 4.124, 24.341], [5.832, 0.484, 23.986], [8.359, 3.764, 23.325], [9.106, 0.533, 16.079], [8.066, 9.232, 19.425], [7.234, 2.494, 19.713], [6.225, 9.457, 17.235], [9.725, 2.268, 23.203], [8.754, 9.347, 13.978], [0.546, 0.819, 23.814], [2.727, 6.994, 20.827], [6.942, 7.885, 18.319], [7.168, 0.584, 22.36], [9.412, 6.537, 17.056], [2.37, 3.389, 17.079], [3.217, 7.817, 23.722], [2.027, 0.687, 22.293], [4.272, 5.824, 15.548], [1.634, 7.294, 22.515], [6.139, 9.238, 22.093], [0.697, 2.303, 21.806], [0.37, 5.579, 21.688], [1.176, 9.263, 22.629], [2.646, 1.2, 20.356], [10.465, 5.896, 15.545], [10.342, 2.731, 14.948], [3.606, 0.623, 15.77], [9.791, 10.389, 18.152], [6.596, 8.329, 14.529], [7.676, 4.04, 14.819], [8.565, 2.772, 16.546], [8.267, 6.679, 13.474], [8.712, 1.731, 18.623], [9.772, 0.854, 13.83], [9.582, 4.72, 13.686], [2.191, 2.272, 14.915], [4.18, 1.976, 13.004], [6.38, 2.725, 13.384], [8.847, 8.552, 16.945], [6.486, 6.037, 14.914], [3.206, 10.243, 11.854], [2.126, 5.57, 16.47], [7.321, 6.513, 16.879], [1.927, 8.351, 17.045]]}, "run_times": ["melt and quench of 2 cells with the learned potential PET-MAD, 64 runs (164 atoms): 2,331 to 5,099 s each on 4 vCPUs (AMD EPYC, Intel Xeon).", "r²SCAN relaxation in VASP, 128 runs (164 atoms): 930 to 4,250 s each on 16 vCPUs (AMD EPYC, Intel Xeon).", "HSE06 single point in VASP, 4 runs (164 atoms): 1,273 to 1,551 s each on 16 vCPUs (AMD EPYC)."]}